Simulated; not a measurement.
{"formula": "BAs", "space_group": "F-43m", "property": "relaxed structure and ground state", "method": {"name": "r²SCAN+D4", "program": "dft", "in_general": "The crystal is relaxed with density functional theory in a plane-wave PAW code, using r²SCAN+D4, with spin. That is r²SCAN, a meta-GGA functional, with the D4 correction for dispersion forces. DFT starts from a learned potential's guess (PET-MAD or PET-OMat) where that lies near the starting structure, and from the starting structure too where the guess goes far. A few collinear magnetic orders are tried wherever a moment survives, and the relaxation keeps the starting symmetry unless such an order lowers it. All this is at 0 K, for perfectly ordered crystals, without zero-point energy, spin–orbit coupling or a Hubbard U. D4 adds an attraction between pairs of atoms, whose strength goes by their elements, their numbers of neighbours and their estimated charges, and a term for triples. For many elements the pairs' strength can change abruptly with the number of neighbours, which put steps of up to 40 meV per atom in the energies of their measured crystals as we scaled the cells. Such steps turned up with Be, Na, Mg, K, Ca, Cr, Mn, Fe, Co, Ni, Rb, Sr, Tc, Ru, Pd, In, Sn, Cs, Ba, Eu, Re, Os, Tl and Pb, though seldom with some of them. Smaller ones, of up to about 7 meV per atom, also turned up with some of the other elements, most often Mo and W."}, "values": {"volume_Å3_per_atom": 13.54, "density_g_per_cm3": 5.26, "formation_energy_eV_per_atom": -0.126, "band_gap_eV": 1.36, "least_direct_gap_eV": 3.45, "magnetic_order": "none"}, "structure": {"cell": {"a": 4.766}, "sites": [["B", "4a", 0, 0, 0], ["As", "4c", 0.25, 0.25, 0.25]], "relaxed_in": "r²SCAN+D4", "starting_structure": "a measured one from the Crystallography Open Database", "before_relaxation": {"space_group": "F-43m", "cell": {"a": 4.777}, "sites": [["B", "4a", 0, 0, 0], ["As", "4c", 0.25, 0.25, 0.25]]}}, "measured": ["Measured at an unlisted temperature: a = 4.777 Å (Wyckoff, Crystal Structures, volume 1, 1963; COD 9008833). The relaxed volume is 0.7% smaller."], "notes_on_the_results": {"notes": ["Relaxed BAs: space group F-43m, 2 atoms in the primitive cell, 13.54 Å³ per atom, 5.26 g/cm³", "Neighbours: B has 4 As at 2.06 Å. As has 4 B at 2.06 Å.", "Formation energy: −0.126 eV per atom, from α-rhombohedral B (space group R-3m) and grey As (space group R-3m).", "Magnetism: no moments survive from a start with parallel spins.", "Band gap (r²SCAN+D4): 1.36 eV, indirect, from Γ to a point near k = (0.78, 0, 0). The least direct gap is 3.45 eV, at Γ. Here k is in the reciprocal axes of the conventional cell."]}, "run_times": {"this_calculation": ["r²SCAN+D4 single point, 2 runs (2 atoms): 1 s (11×11×11 k-mesh) and 2 s (7×7×7 k-mesh, spin-polarised) on 4 vCPUs (Intel Xeon).", "r²SCAN+D4 relaxation (2 atoms, 7×7×7 k-mesh, 4 steps): 2 s on 4 vCPUs (Intel Xeon).", "r²SCAN+D4 single point with band energies, 2 runs (2 atoms, 7×7×7 k-mesh): 1 s (bands at 73 k-points) and 1 s (bands at 8 k-points) on 4 vCPUs (Intel Xeon).", "Together these used 28 vCPU-seconds."]}}